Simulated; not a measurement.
{"formula": "NaPb2ICl4", "space_group": "C2/m", "property": "relaxed structure and formation energy", "method": {"name": "r²SCAN+rVV10", "program": "dft"}, "notes": ["The values with spin–orbit coupling rest on a further run, with no atom moved. All the others leave it out. In our tests on four compounds of Pb, formation energies lay 0.12 eV per atom below measured enthalpies on average without the coupling, and 0.03 below with it.", "The hull is built from a list of measured and predicted phases of these elements, in the same method. Most of those were relaxed by a learned potential and then loosely by DFT, which in a few left the potential's cell as it was.", "Without spin–orbit coupling, which lowers free atoms of Tl, Pb, Bi and Po, the cohesive energy is too high.", "A label such as Cl1 counts that element's sites, in the structure's order.", "The formation energy is relative to bcc Na, fcc Pb, solid I₂ and Cl₂ molecules.", "Our list of phases has no other structure of this formula, so none was compared.", "Without spin–orbit coupling, the gap in r²SCAN+rVV10 of a halide of Tl or Pb is typically about 10% too narrow.", "With spin–orbit coupling a gap in r²SCAN+rVV10 is usually too narrow, so it needn't be nearer the real one than the gap without."], "caution": "Some of these results are doubtful; see the notes after them.", "structure": {"cell": {"a": 13.368, "b": 4.175, "c": 8.448, "beta": 110.68}, "sites": [["Na", "2a", 0, 0, 0], ["Pb", "4i", 0.1932, 0, 0.718], ["I", "2d", 0, 0.5, 0.5], ["Cl", "4i", 0.1728, 0, 0.3222], ["Cl", "4i", 0.3671, 0, 0.0459]], "relaxed_in": "r²SCAN+rVV10", "before_relaxation": {"source": "a calculated one from the Alexandria database", "space_group": "C2/m", "cell": {"a": 13.595, "b": 4.126, "c": 9.979, "beta": 116.17}, "sites": [["Na", "2a", 0, 0, 0], ["Pb", "4i", 0.1884, 0, 0.7544], ["I", "2d", 0, 0.5, 0.5], ["Cl", "4i", 0.18, 0, 0.2785], ["Cl", "4i", 0.3754, 0, 0.0603]]}}, "values": {"formation_energy_eV_per_atom": -1.466, "energy_above_hull_meV_per_atom": 34, "cohesive_energy_eV_per_atom": 3.22, "band_gap_eV": 3.06, "gap_is_direct": true, "least_direct_gap_eV": 3.06, "density_g_per_cm3": 5.32, "volume_Å3_per_atom": 27.57, "magnetic_order": "none", "formation_energy_with_spin_orbit_eV_per_atom": -1.389, "band_gap_with_spin_orbit_eV": 2.25, "least_direct_gap_with_spin_orbit_eV": 2.36, "dimensions_of_bonding": 3, "is_polar": false, "nearest_neighbours_Å": {"Na–Cl": 2.85, "Pb–Cl": 2.85, "Pb–I": 3.33}, "neighbours": {"Na": "6 Cl (4 at 2.85 and 2 at 2.88 Å) [NaCl₆ octahedron, angles 78 to 102°]", "Pb": "6 Cl at 2.85 to 3.26 Å and 2 I at 3.33 Å", "I": "4 Pb at 3.33 Å", "Cl1": "3 Pb (2 at 2.85 and 1 at 3.26 Å) and 1 Na at 2.88 Å", "Cl2": "2 Na at 2.85 Å and 3 Pb (1 at 2.92 and 2 at 3.18 Å)"}, "lowest_mixture_of_other_formulas": [{"formula": "PbCl2", "space_group": "Pnma", "share_of_atoms": 0.375, "formation_energy_eV_per_atom": -1.464, "structure_is_from": "the Materials Project"}, {"formula": "PbICl", "space_group": "Pnma", "share_of_atoms": 0.375, "formation_energy_eV_per_atom": -1.104, "structure_is_from": "the Materials Project"}, {"formula": "NaCl", "space_group": "Fm-3m", "share_of_atoms": 0.25, "formation_energy_eV_per_atom": -2.147, "structure_is_from": "the Materials Project"}], "energy_above_that_mixture_meV_per_atom": 34}, "notes_on_the_results": {"notes": ["DFT reaches this structure both by itself and after a learned potential has taken the relaxation's first steps. No distortion of lower symmetry was looked for, except any that an order of spins or orbitals brings, so the crystal may be unstable against one.", "The crystal's relaxation moved far from the starting structure.", "Through its 6 Cl, Na shares edges with 2 Na and 6 Pb, and corners with 6 Pb. Through its 2 I and 6 Cl, Pb shares faces with 2 Pb, edges with 3 Na and 5 Pb, and corners with 3 Na and 2 Pb.", "No moments survive from a start with parallel spins.", "The band gap is direct, at the zone-boundary point k = (0, 0, 0.5). Here k is in the reciprocal axes of the conventional cell."], "on_the_method": {"known_error": "On compounds with a large volume per atom in our tests, it missed measured formation enthalpies by 0.06 eV per atom and volumes by 1.7% on average. Its competing phases and elements may have used any of our builds. Put on one zero, their energies agreed within 0.13 meV per atom in nine of ten, but about one magnetic run in fifty ended in another state."}}, "run_times": {"relaxation_and_ground_state": ["The learned potential PET-MAD, first guess at the structure, which DFT may not use (8 atoms): 14 s on 4 vCPUs (Intel Xeon).", "r²SCAN+rVV10 single point, 3 runs (8 atoms): from 11 s (36 k-points) to 17 s (48 k-points, spin-polarised) on 4 vCPUs (Intel Xeon), summing to 41 s.", "r²SCAN+rVV10 relaxation, 3 runs (8 atoms): from 14 s (30 k-points, 5 steps) to 27 s (30 k-points, 8 steps) on 4 vCPUs (Intel Xeon), summing to 63 s.", "r²SCAN+rVV10 relaxation (8 atoms, 200 k-points, 4 steps): 15 s on 16 vCPUs (Intel Xeon).", "r²SCAN+rVV10 single point with band energies (8 atoms, 48 k-points, bands at 88 k-points): 5 s on 16 vCPUs (Intel Xeon).", "r²SCAN+rVV10 single point with band energies (8 atoms, 48 k-points, bands at 10 k-points): 12 s on 4 vCPUs (Intel Xeon).", "r²SCAN+rVV10+SOC single point with band energies, 2 runs (8 atoms, 36 k-points): 8 s (bands at 8 k-points) and 9 s (with a search for the band edges over many further k-points) on 16 vCPUs (Intel Xeon).", "Together these used 19 vCPU-minutes."]}}